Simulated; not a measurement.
{"formula": "ZnCN2", "space_group": "R-3m", "property": "large polarons", "method": {"name": "r²SCAN, by Fröhlich's model and Feynman's solution of it, from the band masses, the Born charges and the vibrations at Γ", "program": "dft", "known_error": "In our tests on six simple semiconductors and halides, the electrons' coupling lay within 20% of the value that follows from measurements in five (listed by Devreese, arXiv:cond-mat/0004497) and was half of it in CuCl (whose measured phonon we took from memory), and holes, edges of d or f bands and compounds of Pb, Bi or Po weren't tested."}, "notes": ["Masses are in electron masses, at the polar phonons' energy from each band edge, and α is the Fröhlich coupling. The model leaves out short-range forces, which can trap a carrier whatever its α.", "Here k is in the reciprocal vectors of the cell that is given.", "The remaining notes are on the crystal's structure and ground state.", "The gap in r²SCAN is typically 20 to 30% too narrow, by our tests."], "values": {"electron_frohlich_coupling": 2.37, "electron_polaron_binding_meV": 127, "electron_polaron_mass_m_e": 1.1, "hole_frohlich_coupling": 3.21, "hole_polaron_binding_meV": 172, "hole_polaron_mass_m_e": 2.3, "mean_longitudinal_polar_phonon_meV": 52}, "structure": {"cell": {"a": 3.238, "c": 14.001}, "sites": [["Zn", "3a", 0, 0, 0], ["C", "3b", 0, 0, 0.5], ["N", "6c", 0, 0, 0.4125]], "relaxed_in": "r²SCAN", "starting_structure": "a calculated one from the Open Quantum Materials Database"}, "ground_state": {"method": "r²SCAN", "program": "dft", "energy_above_hull_meV_per_atom": 52, "magnetic_order": "none"}, "notes_on_the_results": {"notes": ["ε∞ is 4.49 and ε₀ is 16.3, and 1/ε∞ − 1/ε₀, as a mean over directions, is 0.169. The longitudinal polar modes that screen most lie between 40 and 84 meV.", "Electrons, at the zone-boundary point k = (0.5, 0, 0.5): the conductivity mass is 0.67, and α uses ⟨√m⟩² = 0.69. Summed over the polar modes, α is 2.37, and with a mean phonon of 52 meV the length √(ħ/2mω) is 10.4 Å. The polaron is bound by 127 meV, and its mass is 1.1.", "Holes, at a point near k = (0, 0.19, 0.67): the conductivity mass is 0.88, and α uses ⟨√m⟩² = 1.2. Summed over the polar modes, α is 3.21, and with a mean phonon of 51 meV the length √(ħ/2mω) is 7.8 Å. The polaron is bound by 172 meV, and its mass is 2.3. With the band's anisotropy, the coupling adds to the polaron's mass, to first order, as α = 4.27 would in a round band. By direction and band, the masses run from about 0.58 to 18 or more, so one mass stands for them only roughly. Many carriers would lie further from the edge than the band was followed, so the conductivity mass and the polaron's mass are rough. At 0.71 Å⁻¹ from this edge the band is still within 0.02 eV of it, where even the heaviest fitted mass would put it 0.11 eV away. So the band is flatter along that way than the model takes it to be, or has another valley there, and these carriers' values are rough.", "Each band within 0.12 eV of an edge is calculated out to 0.4 Å⁻¹ from it, and interpolated smoothly between the calculated directions. The conductivity mass is from the carriers' mean squared speed in those bands, by Boltzmann's weights. Their kT is set to two fifths of the phonons' energy, so that a parabolic band's current would be carried at that energy.", "For the coupling and the range of masses, a band is taken as a parabola in each direction, which understates α and the polaron's mass where it flattens further out. Where it doesn't reach the phonons' energy, the parabola is fitted where it comes nearest to that, and is rough. In the coupling, a split-off band counts by its Boltzmann factor at 300 K, or is left out if it's over 0.04 eV away and flat in some direction. A polaron's mass is the conductivity mass times the factor that Feynman's whole solution gives for the ellipsoid that best fits its band.", "The remaining notes are on the crystal's structure and ground state.", "The crystal lies 52 meV per atom above another structure of this formula, a measured one (COD 2011885) in space group I-42d."]}, "run_times": {"this_property": ["r²SCAN DFPT Γ-point phonons, permittivity and Born charges with their ground state (4 atoms, 196 k-points, further k-points of its own for the field's response): 20 s on 4 vCPUs (AMD EPYC).", "r²SCAN single point with band energies, 5 runs (4 atoms, 196 k-points): from 4 s (bands at 12 k-points) to 8 s (bands at 197 k-points) on 4 vCPUs (AMD EPYC), summing to 28 s.", "r²SCAN single point with band energies, 4 runs (4 atoms, 196 k-points): from 2 s (bands at 12 k-points) to 7 s (bands at 197 k-points) on 4 vCPUs (Intel Xeon), summing to 18 s.", "Together these used 4.4 vCPU-minutes."]}}